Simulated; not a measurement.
{"formula": "VCl2", "space_group": "P-3m1", "property": "relaxed structure and ground state", "method": {"name": "PBE+U (U = 2.4 eV on V)", "program": "dft", "in_general": "The crystal is relaxed with density functional theory in a plane-wave PAW code, using PBE+U, with spin. That is PBE, a GGA functional, with Dudarev's U of 2.4 eV on V, 2.8 eV on Cr, 3.9 eV on Mn, 3.5 eV on Fe, 3.32 eV on Co, 6.2 eV on Ni, 4.38 eV on Mo and 6.2 eV on W. DFT starts from a learned potential's guess (PET-MAD or PET-OMat) where that lies near the starting structure, and from the starting structure too where the guess goes far. A few collinear magnetic orders are tried wherever a moment survives, and the relaxation keeps the starting symmetry unless such an order, or an order of the orbitals, lowers it. All this is at 0 K, for perfectly ordered crystals, without zero-point energy, spin–orbit coupling or long-range dispersion forces. Each U acts on the metal's d orbitals, made orthogonal to its neighbours' orbitals. The values are those that Wang et al. use (2021, Sci. Rep. 11, 15496), but we refitted V's, Cr's and Fe's to measured enthalpies, since theirs act on other orbitals and are too strong on these. With a U the d electrons can settle in several states, so the DFT code searches for the lowest within the cell. Where its orbitals have less symmetry than the crystal, the atoms are free to follow.", "caveats": ["The reference energies of O₂, F₂, Cl₂ and each metal with a U, and most values of U, were fitted to measured formation enthalpies, which may have included this crystal's."]}, "caution": "Some of these results are doubtful; see the notes after them.", "structure": {"cell": {"a": 3.659, "c": 6.79}, "sites": [["V", "1a", 0, 0, 0], ["Cl", "2d", "1/3", "2/3", 0.2038]], "relaxed_in": "PBE+U (U = 2.4 eV on V)", "starting_structure": "a calculated one from the Materials Project", "before_relaxation": {"space_group": "P-3m1", "cell": {"a": 3.639, "c": 6.091}, "sites": [["V", "1a", 0, 0, 0], ["Cl", "2d", "1/3", "2/3", 0.2217]]}}, "values": {"volume_Å3_per_atom": 26.24, "density_g_per_cm3": 2.57, "formation_energy_eV_per_atom": -1.602, "band_gap_eV": 3.05, "least_direct_gap_eV": 3.05, "magnetic_order": "antiferromagnetic", "net_spin_moment_μB_per_formula_unit": 0.0, "largest_atomic_spin_moment_μB": 2.5}, "measured": ["Measured at an unlisted temperature: a = 3.600 Å and c = 5.830 Å (Acta Chemica Scandinavica 13, 2146, 1959; COD 1528165). The relaxed volume is 20.3% larger. Only the cell is compared, since that entry's coordinates are uncertain."], "notes_on_the_results": {"notes": ["Relaxed VCl₂: space group P-3m1, 3 atoms in the primitive cell, 26.24 Å³ per atom, 2.57 g/cm³", "Neighbours: V has 6 Cl at 2.53 Å [VCl₆ octahedron]. Cl has 3 V at 2.53 Å. The shortest V–V distance is 3.66 Å.", "The strongest bonds, judged by their lengths, form layers, and the shortest contact between those is Cl–Cl at 4.54 Å.", "Formation energy: −1.602 eV per atom, from V's fitted energy and Cl₂'s fitted energy.", "Magnetism: antiferromagnetic, with no net moment. Spins are opposed in 2/3 of the V–V pairs at 3.66 Å. The spins form alternating (011) layers, 2.9 Å apart. The moments within atomic spheres, whose radii are about 0.4 of each atom's shortest bond and so grow with it, are V ±2.50 μB.", "This is the lowest state found from 14 collinear starts. On the structure relaxed from parallel spins, rougher runs with fewer k-points give the states these energies in meV per V, by the share of V–V pairs that are opposed: 2/3 at 3.70 Å, 1/3 at 6.41 Å and all at 6.71 Å, −15.2; 2/3 at 3.70 Å, 1/3 at 6.41 Å and half at 6.71 Å, −15.2; 2/3 at 3.70 Å, 1/3 at 6.41 Å and none at 6.71 Å, −15.2; this order (2/3 at 3.70 Å, 2/3 at 6.41 Å and all at 6.71 Å), −14.8; parallel, 0. With each relaxed and with the full k-points, this state lies 22 meV per V below parallel spins. The order that is lowest in the list has no final run to set against this one, so the pattern of the opposed spins is in doubt. The list leaves out further states, from −14.8 up.", "By our own fit to the orders' energies, the V–V pairs at 3.70 Å favour opposed spins, yet this order has 1/3 of them parallel. So a non-collinear order, which this search leaves out, is likely to be lower on the undistorted crystal, although this order's distortion can make up for that.", "This order strains the crystal by up to 1.1%, which is averaged out in the structure above.", "Occupations of the d shells' natural orbitals, out of 1 for each spin, with U = 2.4 eV on V: V, majority 0.99 × 3, 0.17, 0.16 and minority 0.12 × 2, 0.03 × 3.", "Band gap (PBE+U): 3.05 eV, direct. That is in the zone of the magnetic cell, which is twice as large as the crystal's primitive cell and folds its bands."], "on_the_method": {"caveats": ["The order that is lowest in the list has no final run to set against this one, so the pattern of the opposed spins is in doubt."]}}, "run_times": {"this_calculation": ["PBE+U single point, 20 runs (spin-polarised): from 4 s (3 atoms, 81 k-points, light settings) to 14 s (12 atoms, 48 k-points, light settings) on 4 vCPUs (Intel Xeon), summing to 2.3 min.", "PBE+U relaxation, 6 runs (spin-polarised): from 6 s (3 atoms, 144 k-points, 2 steps) to 43 s (6 atoms, 64 k-points, 12 steps) on 4 vCPUs (Intel Xeon), summing to 95 s.", "PBE+U relaxation (6 atoms, 288 k-points, spin-polarised, 2 steps): 6 s on 16 vCPUs (Intel Xeon).", "PBE+U single point (3 atoms, 81 k-points, light settings): 3 s on 4 vCPUs (Intel Xeon).", "PBE+U single point with band energies (6 atoms, 288 k-points, bands at 146 k-points, spin-polarised): 8 s on 16 vCPUs (Intel Xeon).", "PBE+U single point with band energies, 2 runs (6 atoms, 288 k-points, spin-polarised): 7 s (bands at 15 k-points) and 10 s (bands at 39 k-points) on 4 vCPUs (Intel Xeon).", "Together these used 21 vCPU-minutes."]}}